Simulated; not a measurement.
{"formula": "Mg2Cd3Se5", "space_group": "I-4m2", "property": "spin–orbit splittings at the band edges", "method": {"name": "r²SCAN with spin–orbit coupling", "program": "dft", "known_error": "In our tests on 11 semiconductors with no atom heavier than tellurium, r²SCAN's split-off energies were typically 5% under the measured ones (in Carrier and Wei, arXiv:cond-mat/0403409), while its gaps are usually too narrow, and its spin splittings have had only one test against measurement (Sakano et al., arXiv:1205.3005)."}, "notes": ["The bands, and so the gap, were made self-consistent with spin–orbit coupling, with no atom moved.", "The remaining notes are on the crystal's structure and ground state.", "The gap in r²SCAN+rVV10 is typically 20 to 30% too narrow, by our tests."], "values": {"r²SCAN_gap_without_the_coupling_eV": 1.84, "r²SCAN_gap_with_the_coupling_eV": 1.72, "valence_top_at": "Γ", "conduction_bottom_at": "Γ", "valence_split_off_energy_eV": 0.35, "valence_spin_splitting_meV": 0, "valence_spin_splitting_coefficient_α_eV_Å": "under 0.05", "conduction_spin_splitting_meV": 0, "conduction_spin_splitting_coefficient_α_eV_Å": "under 0.05"}, "structure": {"cell": {"a": 4.27, "c": 30.065}, "sites": [["Mg", "4e", 0, 0, 0.4008], ["Cd", "2a", 0, 0, 0], ["Cd", "4e", 0, 0, 0.1984], ["Se", "2c", 0, 0.5, 0.25], ["Se", "4f", 0, 0.5, 0.0519], ["Se", "4f", 0, 0.5, 0.6466]], "relaxed_in": "r²SCAN+rVV10", "starting_structure": "a calculated one, made by putting other elements into a structure from the Materials Project or the Crystallography Open Database and relaxing it with the learned potential PET-OMat"}, "ground_state": {"method": "r²SCAN+rVV10", "program": "dft", "energy_above_hull_meV_per_atom": 12, "magnetic_order": "none"}, "notes_on_the_results": {"notes": ["Without the coupling, the valence edge at Γ has three levels within 104 meV. With it, the second pair of levels there lies 57 meV lower than the first, and the third 389 meV lower. That fits one threefold level which the crystal field has split, with a split-off energy of 349 meV, though the levels' orbitals weren't examined.", "Without the coupling, the conduction edge isn't a threefold level that lies clear of the other bands, so it gets no split-off energy.", "Spins at the valence edge: the band's two branches lie within 1 meV of each other. Near Γ they have no splitting that is linear in k, or one with a coefficient under 0.05 eV Å.", "Spins at the conduction edge: the band's two branches lie within 1 meV of each other. Near Γ they have no splitting that is linear in k, or one with a coefficient under 0.05 eV Å."]}, "run_times": {"this_property": ["r²SCAN single point, 2 runs (10 atoms): 6 s (49 k-points) and 10 s (144 k-points) on 4 vCPUs (AMD EPYC).", "r²SCAN single point with band energies, 2 runs (10 atoms, 49 k-points): 15 s (bands at 33 k-points) and 15 s (bands at 3 k-points) on 4 vCPUs (AMD EPYC).", "r²SCAN+SOC single point with band energies (10 atoms, 49 k-points, with a search for the band edges): 84 s on 16 vCPUs (AMD EPYC).", "Together these used 25 vCPU-minutes."]}}